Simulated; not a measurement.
{"title": "β-hydride elimination, on hydroxylated rutile SnO₂(110), with 4.7 terminal OH and 4.7 bridging OH per nm²: first Sn(NMe₂)₄ binds at O–H and loses NMe₂ as HNMe₂; and in this step the grafted group's NMe₂ gives a hydrogen to the central atom and leaves", "sort": "β-hydride elimination", "process": "Steps of this sort occur in a precursor's thermal decomposition, as in chemical vapour deposition. These molecules and this surface are one of many combinations that were calculated for comparison, and need not be a working process.", "equation": "O–Sn(NMe₂)₃* → O–SnH(NMe₂)₂* + MeN=CH₂", "notation": "A star marks what is bound to the surface. The atoms before a grafted atom count the surface's hydrogens that its ligands have taken, and it may be bonded to more. NMe₂ is dimethylamido.", "surface": "hydroxylated rutile SnO₂(110), with 4.7 terminal OH and 4.7 bridging OH per nm², carrying the product of O–H* + Sn(NMe₂)₄ → O–Sn(NMe₂)₃* + HNMe₂. Its Sn atom is bonded to one O and one OH of the face's own", "molecules": ["Sn(NMe₂)₄, tetrakis(dimethylamido)tin (TDMASn)"], "series": [{"series": "on several surfaces: first Sn(NMe₂)₄ binds at X–H and loses NMe₂ as HNMe₂; and in this step the grafted group's NMe₂ gives a hydrogen to the central atom and leaves", "what_changes": "the surface", "here": "hydroxylated rutile SnO₂(110), with 4.7 terminal OH and 4.7 bridging OH per nm²"}], "method": {"slab": "The slab was cut from the bulk crystal, with 4 trilayers, of which the lowest 2 are held. Water was split on it, at places that were sought with the learned potential PET-MAD and ranked in r²SCAN+rVV10. Its back has the same ending, which is held too. The cell has r²SCAN+rVV10's own lattice constants. Binding on this face changes with the number of layers. On the bare slab, split water is bound about 0.1 eV (6%) more weakly than with five or six. For this record DFT relaxed all but the 90 held atoms of the slab's 207 (Sn₄₉C₆H₄₁N₃O₁₀₈), in a periodic cell of 11.71 by 11.71 Å at 70° (1.29 nm²) that is 32.5 Å high.", "dft": "Plane-wave PAW DFT in our DFT code, with a cutoff of 540 eV (around which the plane waves fade out), the Γ point alone, Gaussian smearing of 0.01 eV and a dipole correction. Each gas is one molecule in a box, at the same cutoff. Structures were converged on r²SCAN+rVV10's own forces, to 0.03 eV/Å unless a doubt says otherwise, by our optimiser, in which a learned potential only chooses the next point. Each energy is then a single point with a search for lower electronic states, magnetic ones included. The values in HSE06-D3(BJ), rev-vdW-DF2 and RPBE are such single points on r²SCAN+rVV10's structures, and not those methods' own minima or saddles. RPBE has no dispersion term, so can put a state that dispersion binds, as it does a large adsorbed molecule, far too high.", "search": "Paths were searched with the potential PET-MAD (PET-MAD-S 1.6, learned from r²SCAN without spin), with D3(BJ) added. From 6 choices of reacting atoms it relaxed 224 poses with the bonds half made, tried to climb from 36 of them to saddles, and drove the bonds from 20 other starts, and found 8 paths, repeats included. A second learned potential made 88 further searches for saddles. 3 of the lowest paths were then tried in DFT. The record gives one that runs downhill from the gas if there is one, and otherwise the lowest, preferring those without side reactions. Each saddle has a negative curvature in DFT, and was followed down on both sides. A lower path, or another reaction altogether, may exist.", "zero_point_terms": "They are harmonic, from the vibrations of 17 atoms at and around the reacting bonds, with all the others held. Each is for r²SCAN+rVV10's own states, and needn't suit a method whose value is between others.", "warnings": "The optimiser's points go through the program's interface for dynamics, which can warn of a trajectory's energy whenever the search jumps to an unrelated structure. A real change of electronic state at a given structure shows against its single point, and is then listed as a doubt."}, "known_errors": ["This sort of step hasn't been checked against measurements. Where 17 of our saddles' energies from the gas were set against experiments, mostly for small molecules on silicon and metals, r²SCAN+rVV10 was off by 0.38 eV on average (70% of their mean size), and too low in 16. On the same structures the error was 0.30 eV (55%) in rev-vdW-DF2, 0.28 eV (51%) in RPBE.", "In 97 random steps of this kind, searched with one potential, a second search with twice the tries found a path more than 0.1 eV lower, or one with no barrier, in 16, where barriers averaged 0.9 eV. Three slower ones hadn't ended, and neither search can find a mechanism that wasn't among its routes.", "On our structures, mostly of non-metals, VASP's single points repeated 133 of r²SCAN+rVV10's barriers to 0.008 eV on average (1% of their mean size), and 159 reaction energies to 0.012 eV (1%). A finer k-mesh moved such values by under 0.01 eV on average (under 1%), and by 0.17 eV at most.", "Energies are electronic ones, extrapolated to no smearing, with no zero-point, thermal or entropy terms and no spin–orbit coupling. They hold for this slab and coverage, and the slab's size wasn't varied for this case."], "doubts": ["Some of these results are doubtful; see the notes after them."], "reacting_bonds": {"site_and_mechanism": "from a CH₃ bonded to one N", "bonds_to_form": ["Sn180–H187"], "bonds_to_break": ["C183–H187"], "bonds_free_to_break_or_stay": ["Sn180–N182"]}, "outcome": "One saddle was found on the path.", "values": [{"quantity": "barrier, with further reactions", "definition": "The energy of the saddle less that of the path's start. It isn't that of the equation as written, since other bonds have changed too (in the saddle, H166–N200 formed; in the path's start, H166–N200 formed).", "eV": {"r²SCAN+rVV10": 1.86, "HSE06-D3(BJ)": 1.97, "rev-vdW-DF2": 1.77, "RPBE": 1.81}, "agreement": "The slab's 3 methods with dispersion span 0.20 eV, or 11% of r²SCAN+rVV10's value.", "zero_point_term_to_add_eV": {"r²SCAN+rVV10": -0.16}}, {"quantity": "reverse barrier, with further reactions", "definition": "The energy of the saddle less that of the path's end. It isn't that of the equation as written, since other bonds have changed too (in the saddle, H166–N200 formed; in the path's end, H166–N200 formed).", "eV": {"r²SCAN+rVV10": 1.0, "HSE06-D3(BJ)": 1.11, "rev-vdW-DF2": 1.0, "RPBE": 1.13}, "agreement": "The slab's 3 methods with dispersion span 0.11 eV, or 11% of r²SCAN+rVV10's value.", "zero_point_term_to_add_eV": {"r²SCAN+rVV10": -0.06}}, {"quantity": "reaction energy, with further reactions", "definition": "The energy of the products apart less that of the surface before the step. It's negative where the step releases energy. The surface after was relaxed from this path's end, and may not be in its lowest form. It isn't that of the equation as written, since other bonds have changed too (in the surface after the step, H166–N200 formed).", "eV": {"r²SCAN+rVV10": 1.25, "HSE06-D3(BJ)": 1.25, "rev-vdW-DF2": 1.12, "RPBE": 0.3}, "agreement": "The slab's 3 methods with dispersion agree on the sign, and span 0.13 eV, or 10% of r²SCAN+rVV10's value. RPBE, without dispersion, has the same sign as r²SCAN+rVV10.", "zero_point_term_to_add_eV": {"r²SCAN+rVV10": -0.17}}, {"quantity": "reaction energy to the lowest product found", "definition": "The same equation's energy, to the lowest product of a separate search over sites and conformers, which a learned potential proposed and DFT relaxed. No path to that product was calculated. This case's series take this value. Its route or site, before it relaxed: from a CH₃ bonded to one N. In it Sn180 is bonded to H194, N200, N182, O173 and O161; H194 is bonded to Sn180.", "eV": {"r²SCAN+rVV10": 1.29, "HSE06-D3(BJ)": 1.24, "rev-vdW-DF2": 1.08, "RPBE": 0.18}, "agreement": "The slab's 3 methods with dispersion agree on the sign, and span 0.21 eV, or 16% of r²SCAN+rVV10's value. RPBE, without dispersion, has the same sign as r²SCAN+rVV10."}, {"quantity": "reaction energy before anything leaves, with further reactions", "definition": "The energy of the path's end less that of the surface before the step. It isn't that of the equation as written, since other bonds have changed too (in the path's end, H166–N200 formed).", "eV": {"r²SCAN+rVV10": 0.6, "HSE06-D3(BJ)": 0.66, "rev-vdW-DF2": 0.6, "RPBE": 0.46}, "agreement": "The slab's 3 methods with dispersion agree on the sign, and span 0.06 eV, or 10% of r²SCAN+rVV10's value. RPBE, without dispersion, has the same sign as r²SCAN+rVV10.", "zero_point_term_to_add_eV": {"r²SCAN+rVV10": -0.06}}, {"quantity": "desorption energy of what leaves, with further reactions", "definition": "The energy of the products apart less that of the path's end. It includes the surface's relaxation afterwards, and no barrier to it was searched for. It isn't that of the equation as written, since other bonds have changed too (in the surface after the step, H166–N200 formed; in the path's end, H166–N200 formed).", "eV": {"r²SCAN+rVV10": 0.64, "HSE06-D3(BJ)": 0.59, "rev-vdW-DF2": 0.52, "RPBE": -0.16}, "agreement": "The slab's 3 methods with dispersion agree on the sign, and span 0.12 eV, or 19% of r²SCAN+rVV10's value. RPBE, without dispersion, has the opposite sign to r²SCAN+rVV10.", "zero_point_term_to_add_eV": {"r²SCAN+rVV10": -0.11}}], "notes": ["No rate is given, since the barrier or the vibrations that were calculated don't support one."], "states": {"about": "All of these are r²SCAN+rVV10's, unless a key names another method. An atom's number is its place in the cell, and a bonded neighbour is any atom within about 1.3 times the sum of the covalent radii, which at a saddle can be a mere contact. Energies count from the surface before the step, with any arriving gas far away. An imaginary wavenumber is from DFT's curvature along a direction that the optimiser's model gave, so its size is a lower limit. Stiff vibrations are the harmonic ones above 1300 cm⁻¹, of the atoms around the reacting bonds alone. A slab's gap and edges are those of the whole thin slab at its k-points, surface states and underside included, so they aren't the material's own. Where a molecule has no bound empty level, its LUMO is a state of its box. The dipole is the whole cell's, and is positive where its positive end is on top.", "in_order": [{"state": "the surface before the step", "is": "a minimum", "energy_eV": 0.0, "lengths_Å": {"Sn180–H187": 3.04, "C183–H187": 1.09, "Sn180–N182": 2.1}, "bonded_neighbours_Å": {"Sn180": "N200 2.03, N191 2.07, N182 2.10, O161 2.09, O173 2.22", "N182": "C183 1.46, C181 1.46, Sn180 2.10", "C183": "H187 1.09, H188 1.10, H189 1.10, N182 1.46", "H187": "C183 1.09"}, "bader_charges_e": {"Sn180": 2.29, "N182": -1.2, "C183": 0.37, "H187": 0.01}, "gap_eV": {"r²SCAN+rVV10": 0.05, "HSE06-D3(BJ)": 0.6}, "band_edges_from_the_vacuum_eV": {"HSE06-D3(BJ)": {"highest_filled": -5.28, "lowest_empty": -4.68}}, "dipole_e_Å": 0.39}, {"state": "the path's start", "is": "a minimum", "energy_eV": -0.25, "lengths_Å": {"Sn180–H187": 3.56, "C183–H187": 1.1, "Sn180–N182": 2.04}, "bonded_neighbours_Å": {"Sn180": "N182 2.04, N191 2.07, N200 2.22, O161 2.06, O173 2.18", "N182": "C181 1.45, C183 1.46, Sn180 2.04", "C183": "H189 1.09, H187 1.10, H188 1.10, N182 1.46", "H187": "C183 1.10"}, "bader_charges_e": {"Sn180": 2.27, "N182": -1.2, "C183": 0.39, "H187": 0.0}, "gap_eV": {"r²SCAN+rVV10": 0.64, "HSE06-D3(BJ)": 1.47}, "dipole_e_Å": 0.76, "other_bonds_since_the_reactants": "H166–N200 formed, and O162–H166 parted"}, {"state": "the saddle", "is": "a saddle", "energy_eV": 1.6, "lengths_Å": {"Sn180–H187": 1.87, "C183–H187": 1.58, "Sn180–N182": 2.32}, "angles_deg": {"C183–H187–Sn180": 94, "N182–Sn180–H187": 68}, "imaginary_wavenumber_per_cm": 858, "bonded_neighbours_Å": {"Sn180": "H187 1.87, N191 2.07, N200 2.24, N182 2.32, O161 2.08, O173 2.12, C183 2.54", "N182": "C183 1.34, C181 1.45, Sn180 2.32", "C183": "H189 1.09, H188 1.09, N182 1.34, Sn180 2.54", "H187": "Sn180 1.87"}, "bader_charges_e": {"Sn180": 2.25, "N182": -1.26, "C183": 0.57, "H187": -0.26}, "gap_eV": {"r²SCAN+rVV10": 0.76, "HSE06-D3(BJ)": 1.46}, "dipole_e_Å": 0.79, "other_bonds_since_the_reactants": "H166–N200 formed, and O162–H166 parted"}, {"state": "the path's end", "is": "a minimum", "energy_eV": 0.6, "lengths_Å": {"Sn180–H187": 1.7, "C183–H187": 2.88, "Sn180–N182": 2.45}, "bonded_neighbours_Å": {"Sn180": "H187 1.70, N191 2.09, N200 2.25, N182 2.45, O161 2.09, O173 2.19", "N182": "C183 1.26, C181 1.45, Sn180 2.45", "C183": "H189 1.09, H188 1.09, N182 1.26", "H187": "Sn180 1.70"}, "bader_charges_e": {"Sn180": 2.18, "N182": -1.29, "C183": 0.78, "H187": -0.3}, "gap_eV": {"r²SCAN+rVV10": 0.73, "HSE06-D3(BJ)": 1.55}, "dipole_e_Å": 1.24, "other_bonds_since_the_reactants": "H166–N200 formed, and O162–H166 parted"}, {"state": "the surface after the step", "is": "a minimum", "lengths_Å": {"Sn180–H187": 1.72}, "stiff_vibrations_per_cm": [1310, 1381, 1854, 3116, 3480], "bonded_neighbours_Å": {"Sn180": "H187 1.72, O161 2.01, O173 2.22, N191 2.11, N200 2.21", "H187": "Sn180 1.72"}, "bader_charges_e": {"Sn180": 2.11, "H187": -0.28}, "gap_eV": {"r²SCAN+rVV10": 0.92, "HSE06-D3(BJ)": 1.77}, "band_edges_from_the_vacuum_eV": {"r²SCAN+rVV10": {"highest_filled": -4.94, "lowest_empty": -4.02}, "HSE06-D3(BJ)": {"highest_filled": -5.57, "lowest_empty": -3.8}}, "dipole_e_Å": 0.83, "other_bonds_since_the_reactants": "H166–N200 formed, and O162–H166 parted"}, {"state": "the leaving gas", "is": "a molecule of C₂H₅N", "bonded_neighbours_Å": {"N182": "C183 1.26, C181 1.44", "C183": "H189 1.09, H188 1.10, N182 1.26"}, "bader_charges_e": {"N182": -1.21, "C183": 0.78}, "homo_lumo_gap_eV": {"r²SCAN+rVV10": 4.95, "HSE06-D3(BJ)": 6.16}}]}, "structures": {"about": "Positions in Å of the reacting groups and the atoms that hold them, with the vacuum along +z. The slab is periodic in its plane, so two bonded atoms may be printed a cell apart. The minima and saddles are r²SCAN+rVV10's.", "the path's start": "O161 4.10 10.94 19.83; O173 5.42 8.45 20.52; Sn180 4.79 10.22 21.63; C181 6.99 8.49 22.93; N182 6.22 9.73 23.00; C183 7.06 10.82 23.48; H184 7.43 8.31 23.92; H185 7.81 8.55 22.20; H186 6.37 7.64 22.67; H187 8.03 10.84 22.96; H188 7.25 10.70 24.55; H189 6.57 11.78 23.32; N191 4.13 11.92 22.61; N200 2.97 9.06 22.15", "the saddle": "O161 4.02 10.95 19.82; O173 5.37 8.44 20.60; Sn180 4.65 10.15 21.63; C181 6.21 7.76 23.42; N182 5.81 9.16 23.39; C183 6.76 10.04 23.05; H184 7.27 7.66 23.68; H185 6.06 7.24 22.46; H186 5.63 7.24 24.18; H187 6.48 10.55 21.59; H188 7.80 9.73 22.92; H189 6.62 11.07 23.38; N191 4.09 11.81 22.73; N200 2.71 9.13 22.08", "the path's end": "O161 4.00 10.97 19.83; O173 5.41 8.37 20.60; Sn180 4.81 10.22 21.60; C181 6.23 7.61 23.52; N182 6.00 9.04 23.39; C183 6.78 9.84 23.98; H184 7.13 7.40 24.11; H185 6.34 7.19 22.52; H186 5.37 7.14 23.99; H187 6.38 10.79 21.28; H188 7.60 9.50 24.60; H189 6.63 10.91 23.83; N191 4.23 11.73 22.92; N200 2.85 9.20 22.02"}, "notes_on_the_results": {"doubts": ["The prepared surface is metastable. In r²SCAN+rVV10 the step before also gave a product 0.53 eV lower, in which a further proton or ligand had moved.", "By the path's start, H166–N200 formed, and O162–H166 parted too. The equation doesn't show that, and the energies include it.", "Another proposed path, which might be lower, came to nothing in DFT. It reacted in another way first.", "The barrier counts from the path's start, in which a bond has already changed, and which lies 0.25 eV below the surface from which the reaction energy counts."]}, "run_times": ["search for the lowest product with the learned potential PET-MAD and D3(BJ), 2 runs (207 to 217 atoms): 820 to 1,504 s each on 16 vCPUs (AMD EPYC).", "first guesses at the step's saddles with the learned potential PET-MAD and D3(BJ), 2 runs (207 to 217 atoms): 869 to 1,012 s each on 16 vCPUs (AMD EPYC).", "relaxations with a learned potential, and not DFT, 2 runs (199 to 207 atoms): 19 to 61 s each on one shared H100.", "checks of the proposed structures with the learned potential PET-MAD and D3(BJ), 2 runs (207 to 217 atoms): 78 to 169 s each on 8 vCPUs (AMD EPYC, Intel Xeon).", "r²SCAN+rVV10 relaxation in our DFT code, with the learned potential PET-MAD choosing the steps, 12 runs (180 to 207 atoms): 51 to 322 s each on 16 vCPUs (AMD EPYC, Intel Xeon).", "r²SCAN+rVV10 single point in our DFT code, with a search for lower electronic states, 15 runs (180 to 207 atoms): 71 to 633 s each on 16 vCPUs (AMD EPYC, Intel Xeon).", "r²SCAN+rVV10 relaxation of a molecule in our DFT code, with the learned potential PET-MAD choosing the steps (37 atoms): 37 s on 16 vCPUs (AMD EPYC).", "r²SCAN+rVV10 single point of a molecule in our DFT code, with a search for lower electronic states (37 atoms): 30 s on 16 vCPUs (AMD EPYC).", "relaxations with the learned potential PET-MAD and D3(BJ) (207 atoms): 384 s on 16 vCPUs (Intel Xeon).", "search for the step's paths with the learned potential PET-MAD and D3(BJ) (207 atoms): 8,163 s on 16 vCPUs (AMD EPYC).", "searches for saddles and their ends with a learned potential, and not DFT, 2 runs (207 atoms): 29 to 432 s each on one shared H100.", "r²SCAN+rVV10 search for saddles and their ends in our DFT code, with the learned potential PET-MAD choosing the steps (207 atoms): 2,194 s on 16 vCPUs (AMD EPYC).", "r²SCAN+rVV10 relaxation of a molecule in our DFT code, with the learned potential PET-MAD choosing the steps (8 atoms): 39 s on 8 vCPUs (Intel Xeon).", "r²SCAN+rVV10 single point of a molecule in our DFT code, with a search for lower electronic states (8 atoms): 88 s on 8 vCPUs (Intel Xeon).", "rev-vdW-DF2 single point in our DFT code, with a search for lower electronic states, 2 runs (199 to 207 atoms): 96 to 312 s each on 16 vCPUs (AMD EPYC).", "RPBE single point in our DFT code, with a search for lower electronic states, 2 runs (199 to 207 atoms): 77 to 145 s each on 16 vCPUs (AMD EPYC, Intel Xeon).", "HSE06-D3(BJ) single point in our DFT code, with a search for lower electronic states (199 atoms): 28 s on one H100.", "rev-vdW-DF2 single point of a molecule in our DFT code, with a search for lower electronic states (8 atoms): 21 s on 8 vCPUs (AMD EPYC).", "RPBE single point of a molecule in our DFT code, with a search for lower electronic states (8 atoms): 13 s on 8 vCPUs (AMD EPYC).", "HSE06-D3(BJ) single point of a molecule in our DFT code, with a search for lower electronic states (8 atoms): 56 s on 8 vCPUs (Intel Xeon).", "HSE06-D3(BJ) single point in our DFT code, with a search for lower electronic states (207 atoms): 26 s on one H200.", "rev-vdW-DF2 single points on 4 structures in our DFT code, with a search for lower electronic states (207 atoms): 355 s on 16 vCPUs (AMD EPYC).", "RPBE single points on 4 structures in our DFT code, with a search for lower electronic states (207 atoms): 358 s on 16 vCPUs (AMD EPYC).", "HSE06-D3(BJ) single points on 4 structures in our DFT code, with a search for lower electronic states (207 atoms): 83 s on one H100.", "r²SCAN+rVV10 force constants by finite differences in our DFT code, 5 runs (199 to 207 atoms): 689 to 2,014 s each on 16 vCPUs (AMD EPYC, Intel Xeon).", "r²SCAN+rVV10 force constants by finite differences in our DFT code (8 atoms): 152 s on 8 vCPUs (AMD EPYC)."]}